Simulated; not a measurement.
{"formula": "C13H10ClNO2", "space_group": "P-1", "property": "orbital make-up of the electronic states", "method": {"name": "r²SCAN+rVV10, with Löwdin's projections of the states", "program": "our DFT code", "known_error": "In our tests on 61 crystals, our DFT code and VASP agreed within 0.05 eV on a centre and 1 point on a share nine times in ten, but another choice of orbitals often changes a share by 10 to 60% of itself, and typically moves a centre by 0.1 eV, or by 0.3 for an early metal's d and 0.7 for a metal's p."}, "notes": ["Our DFT code projects the states on free atoms' orbitals, made orthogonal by Löwdin's method, and our own script averages over energy, so counts and shares are approximate.", "A shell's centre is the mean energy of the middle 80% of its filled states, over all its element's atoms, and its marks are the means around their 10% and 90% points. Its count includes its share of the bonds, so a formally empty shell has one too.", "Energies are from the valence-band top, and states are counted down to −12 eV. A shell may have gaps between its marks, so its centre is a mean and needn't be a level. Weight in a distant band can pull a mark far out, and the centre too.", "The shares of the highest filled and the lowest empty state are means over any states that are degenerate with them. Those within 0.3 eV can differ, since a flatter band nearby can outweigh that state.", "The rest of the states lies in shells that aren't named, such as most elements' outer s, or in no orbital, as between the atoms.", "The remaining notes are on the crystal's structure and ground state.", "In a crystal of molecules, the gap in r²SCAN+rVV10 was typically 35 to 45% narrower than by G₀W₀ in our tests."], "caution": "Some of these results are doubtful; see the notes after them.", "structure": {"cell": {"a": 3.717, "b": 11.068, "c": 13.181, "alpha": 91.54, "beta": 90.27, "gamma": 98.1}, "sites": [["C", "2i", 0.0139, 0.0128, 0.2115], ["C", "2i", 0.0434, 0.4779, 0.7947], ["C", "2i", 0.0595, 0.9198, 0.2787], ["C", "2i", 0.0734, 0.2038, 0.7493], ["C", "2i", 0.1099, 0.4215, 0.7018], ["C", "2i", 0.1172, 0.6039, 0.8046], ["C", "2i", 0.1598, 0.0119, 0.8807], ["C", "2i", 0.2391, 0.4938, 0.6207], ["C", "2i", 0.2529, 0.2266, 0.8436], ["C", "2i", 0.2459, 0.9534, 0.3749], ["C", "2i", 0.2549, 0.6767, 0.7258], ["C", "2i", 0.2943, 0.1328, 0.9073], ["C", "2i", 0.3108, 0.6196, 0.6331], ["H", "2i", 0.0561, 0.7343, 0.3859], ["H", "2i", 0.0709, 0.5745, 0.1423], ["H", "2i", 0.12, 0.1058, 0.2339], ["H", "2i", 0.191, 0.9388, 0.9312], ["H", "2i", 0.2833, 0.4497, 0.5483], ["H", "2i", 0.3151, 0.7748, 0.7358], ["H", "2i", 0.3667, 0.3189, 0.8655], ["H", "2i", 0.4162, 0.6752, 0.5704], ["H", "2i", 0.4358, 0.1546, 0.979], ["H", "2i", 0.4994, 0.0852, 0.4559], ["O", "2i", 0.2867, 0.8784, 0.4417], ["O", "2i", 0.3708, 0.0702, 0.3881], ["N", "2i", 0.0338, 0.2956, 0.6845], ["Cl", "2i", 0.0213, 0.6722, 0.92]], "relaxed_in": "r²SCAN+rVV10", "starting_structure": "a measured one from the Crystallography Open Database"}, "values": {"filled_shells": {"C 2p": {"electrons_per_atom": 2.7, "centre_eV": -5.57, "lower_mark_eV": -10.0, "upper_mark_eV": -1.7}, "H 1s": {"electrons_per_atom": 0.6, "centre_eV": -6.79, "lower_mark_eV": -10.6, "upper_mark_eV": -4.1}, "O 2p": {"electrons_per_atom": 4.5, "centre_eV": -5.24, "lower_mark_eV": -9.2, "upper_mark_eV": -2.5}, "N 2p": {"electrons_per_atom": 3.7, "centre_eV": -6.29, "lower_mark_eV": -11.0, "upper_mark_eV": -0.7}, "Cl 3p": {"electrons_per_atom": 5.1, "centre_eV": -4.01, "lower_mark_eV": -7.2, "upper_mark_eV": -2.2}}, "shares_within_0.3_eV_of_the_valence_band_top_percent": {"C 2p": 69, "N 2p": 27, "O 2p": 2, "the rest": 1}, "shares_within_0.3_eV_of_the_conduction_band_bottom_percent": {"C 2p": 77, "O 2p": 16, "N 2p": 2, "the rest": 4}, "shares_of_the_highest_filled_state_percent": {"C 2p": 70, "N 2p": 26, "O 2p": 2, "the rest": 1}, "shares_of_the_lowest_empty_state_percent": {"C 2p": 76, "O 2p": 14, "N 2p": 3, "H 1s": 1, "the rest": 6}}, "ground_state": {"method": "r²SCAN+rVV10", "program": "our DFT code", "energy_above_hull_meV_per_atom": 232, "magnetic_order": "none"}, "notes_on_the_results": {"notes": ["What a shell has below the lowest energy that is counted, as in the 2s bands of N, O and F, is left out, so its count can be short. That limit may run through a band here, so the marks and centres of H 1s and N 2p may depend on it."]}, "run_times": {"this_property": ["Our DFT code, r²SCAN+rVV10 single point with density of states (54 atoms, 63 k-points, 375-point k-mesh for the density of states): 1.8 min on 16 vCPUs (AMD EPYC)."]}}